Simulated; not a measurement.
{"fragment": "Mo(PF3)4", "formula": "MoP4F12", "face": "Mo₅Si₃(110)", "about": "Part of a network of reactions for the thermal atomic layer deposition of Mo5Si3 on itself. The slab was cut from the crystal at rev-vdW-DF2's lattice (a = 9.661, c = 4.905 Å), and is 6.8 Å thick, with its lowest 39% of atoms held and Si outermost. In rev-vdW-DF2 it had the lowest surface energy of 18 endings of 3 low-index faces that aren't polar, each in its smallest cell, at chemical potentials midway between those of the film's equilibria with its two neighbouring solids. In rev-vdW-DF2's tests of this slab with Cl, CO and an adatom, a finer k-mesh than the energies' moved an energy of adsorption by up to 0.01 eV (0.7%), a wider cell (where the site was the same) by 0.010 eV (0.5%), and more held layers by 0.11 eV (5.8%), where the percentages are of those energies' mean size.", "method": "Plane-wave PAW DFT. rev-vdW-DF2 made the structures and vibrations, from starts that learned potentials proposed, and r²SCAN+rVV10, optB88-vdW and RPBE are single points on those structures. optB88-vdW is close kin to rev-vdW-DF2, so their agreement shows little, and RPBE has no dispersion, so it binds large fragments too weakly. A star marks what is adsorbed. Each fragment is alone in its cell on a clean face, where a film that grows is crowded and rough. Energies are electronic, with no zero-point energy unless they say so. The slab is Mo50Si40, with its lowest 35 atoms held, in a cell of 1.68 nm² by 25 Å, with a dipole correction. Its k-mesh is 2×2 shifted for structures and 3×3 shifted for energies, which are extrapolated from a Gaussian smearing of 0.2 eV. Each energy had a search for lower electronic states. rev-vdW-DF2's also tested for a magnet, and the other methods have spin only where it found one. Free molecules and solids were relaxed in rev-vdW-DF2 too, in cells and meshes of their own, and each method has one cutoff for them and the slab. Atoms count as bonded within 1.22 times the sum of their covalent radii plus 0.1 Å, and hollows of different stacking aren't told apart. Wavenumbers are with the slab held still, so by the reduced mass the stretch of a bond to one of its atoms is too low, by up to about half where that atom is much the lighter.", "search": "The learned potential PET-MAD relaxed 112 starts, which were made by docking it at random sites. It then tried 96 changes to the lowest. Another learned potential relaxed 144 more starts. DFT relaxed 4 of the proposed structures.", "known_errors": ["Against 9 binding energies of H, O and small molecules on Ru, Rh and Ir, derived from measurements, the mean absolute error was 0.33 eV (29% of the mean size) in rev-vdW-DF2, 0.49 (43%) in r²SCAN+rVV10, 0.33 (29%) in optB88-vdW and 0.29 (25%) in RPBE. In rev-vdW-DF2, all of them were too strong. RPBE's error is mostly that of NH₃ and two alkanes, which it binds too weakly or not at all. In rev-vdW-DF2, 7 differences between them of over 0.2 eV (0.61 on average) were 25% off, and 100% had the right sign. So rev-vdW-DF2 missed our pass mark (0.2 eV and 25%, with differences under 50% off and 85% right in sign). Trends between faces are barely tested. No measured case had a halogen, a precursor or a large ligand, or was on Mo or a compound.", "In all 26 whole reactions that were checked against tabulated enthalpies (of metal halides, carbonyls and RuO₄), all four methods put the way from the gaseous precursor to the film too far uphill, by a mean 1.6 to 1.9 eV a molecule (47% to 57% of the mean size). Their spread doesn't show this error, and how it's shared among the steps is unknown.", "A random 75 early fragments were searched again, about three times as hard and from another seed. In rev-vdW-DF2 that found a state over 0.1 eV lower (3% of a mean formation energy) in 6 of them, by at most 0.8 eV. The larger ones among them had had about 50 to 65 starts on PET-MAD, where later ones have 112."], "first_starts_that_became_something_else_on_PET-MAD": {"Mo(PF2)(PF3)3* + F*": 16, "Mo(PF2)2(PF3)2* + 2 F*": 15, "Mo(PF2)2F(PF3)2* + F*": 10, "Mo(PF2)(PF)(PF3)2* + 3 F*": 7, "others": 35}, "formation_energy_eV": {"reaction": "Mo(solid) + 12 HF(g) + 4 PH3(g) → Mo(PF3)4* + 12 H2(g)", "rev-vdW-DF2": -8.77, "r²SCAN+rVV10": -9.81, "optB88-vdW": -9.53, "RPBE": -5.22, "range": "4.59 eV, 55% of their mean size (1.04 eV without RPBE)", "signs": "agree"}, "in_rev-vdW-DF2": {"bonded": "Mo to 1 Mo and 2 Si", "bonds_to_the_slab_Å": {"Mo1–Si(s)": [2.5, 2.51], "Mo1–Mo(s)": [3.25]}, "own_bonds_Å": {"Mo1–P3": 2.33, "F2–P3": 1.58, "P3–F4": 1.59, "P3–F5": 1.59, "Mo1–P7": 2.35, "F6–P7": 1.59, "P7–F8": 1.6, "P7–F9": 1.59, "Mo1–P11": 2.34, "F10–P11": 1.58, "P11–F12": 1.59, "P11–F13": 1.59, "Mo1–P15": 2.36, "F14–P15": 1.58, "P15–F16": 1.58, "P15–F17": 1.58}, "bader_charge_e": -0.36, "bader_charges_e": {"Mo1": 0.48, "F2": -0.79, "P3": 2.22, "F4": -0.8, "F5": -0.8, "F6": -0.81, "P7": 2.12, "F8": -0.83, "F9": -0.79, "F10": -0.79, "P11": 2.2, "F12": -0.8, "F13": -0.8, "F14": -0.8, "P15": 2.24, "F16": -0.81, "F17": -0.79}, "work_function_eV": {"clean": 4.94, "with_it": 5.57}, "d_band_centre_of_the_bonded_atoms_when_clean_eV": -0.32, "largest_move_of_a_slab_atom_Å": 0.13, "wavenumbers_cm-1": "17 28 30 36 43 43 50 57 59 67 81 95 101 104 129 181 185 186 196 198 207 210 215 217 303 310 316 333 350 351 356 367 368 381 388 475 476 480 495 733 765 774 779 779 791 802 805 812 817 822 857", "structure_Å": "Mo1 0.00 0.00 2.05; F2 1.56 0.83 5.00; P3 1.75 0.64 3.44; F4 2.52 2.01 3.18; F5 3.04 -0.28 3.51; F6 0.30 3.50 2.03; P7 -0.62 2.25 2.37; F8 -2.02 2.89 1.90; F9 -0.82 2.64 3.90; F10 -2.11 0.03 4.77; P11 -1.97 -0.37 3.25; F12 -2.57 -1.84 3.39; F13 -3.32 0.32 2.75; F14 -0.32 -3.41 2.63; P15 0.60 -2.14 2.83; F16 1.96 -2.81 2.37; F17 0.82 -2.32 4.39; Mo(s) -0.56 1.07 -0.97; Si(s) 1.58 -0.13 0.10; Si(s) -0.67 -1.34 0.06"}, "doubts": ["Some of these results are doubtful; see the notes after them."], "notes_on_the_results": {"doubts": ["In DFT 1 of its 4 starts didn't stay whole, and the lowest of those became Mo(PF3)3* + PF3*, so this minimum may be a high and short-lived one, whose energy is no guide to how strongly the face binds it."]}, "run_times": ["a search for a fragment's poses with the learned potential PET-MAD (107 atoms): 1,192 s on 16 vCPUs (AMD EPYC).", "relaxations with a learned potential, and not DFT (107 atoms): 38 s on one shared H100.", "rev-vdW-DF2 relaxation of a slab, 5 runs (90 to 107 atoms): 49 to 516 s each on 16 vCPUs (AMD EPYC, Intel Xeon).", "rev-vdW-DF2 single point on a slab, with a search for lower electronic states, 3 runs (90 to 107 atoms): 79 to 846 s each on 16 vCPUs (AMD EPYC, Intel Xeon).", "r²SCAN+rVV10 single point on a slab, with a search for lower electronic states, 2 runs (90 to 107 atoms): 182 to 247 s each on 16 vCPUs (AMD EPYC).", "optB88-vdW single point on a slab, with a search for lower electronic states, 2 runs (90 to 107 atoms): 76 to 248 s each on 16 vCPUs (AMD EPYC, Intel Xeon).", "RPBE single point on a slab, with a search for lower electronic states, 2 runs (90 to 107 atoms): 86 to 88 s each on 16 vCPUs (AMD EPYC).", "rev-vdW-DF2 force constants of an adsorbate by finite differences in the DFT code, 3 runs (107 atoms): 604 to 1,104 s each on 16 vCPUs (AMD EPYC)."]}